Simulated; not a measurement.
{"formula": "Ag2ZnSiO4", "space_group": "I-4", "property": "refractive index and optical absorption", "method": {"name": "r²SCAN by independent particles, moved to HSE06's gap, without excitons, local fields, phonons or spin–orbit coupling", "program": "dft", "known_error": "In our tests on 54 crystals with direct gaps over 1.2 eV, it missed the refractive index measured below the gap by 3% on average, while Abbe numbers were about a quarter too high, and absorption near the edge was often only half the measured."}, "notes": ["The onsets share the error of HSE06's gap. In our tests on 80 compounds of Cu or Ag, HSE06 missed the measured gap by 0.35 eV on average, and was usually too narrow.", "The remaining notes are on the crystal's structure and ground state.", "r²SCAN puts Cu's and Ag's filled d levels too high, so such a compound's gap is typically 0.8 to 1.5 eV too narrow, and can close."], "caution": "Some of these results are doubtful; see the notes after them.", "values": {"refractive_index_at_long_wavelengths": 1.92, "electronic_permittivity": 3.69, "refractive_index_at_589_nm": 1.99, "refractive_index_at_589_nm_by_polarisation": {"across c": 2.0, "along c": 1.97}, "birefringence_at_long_wavelengths": 0.017, "birefringence_at_589_nm": 0.027, "abbe_number": null, "onset_of_direct_absorption_at_1_per_μm_eV": 2.6, "onset_above_band_gap_eV": 0.5, "onset_of_direct_absorption_at_10_per_μm_eV": 4.8, "direct_absorption_at_589_nm_per_μm": 0, "efficiency_of_an_ideal_solar_cell_0.5_μm_thick_by_direct_absorption_percent": 8.4}, "structure": {"cell": {"a": 4.996, "c": 8.273}, "sites": [["Ag", "2a", 0, 0, 0], ["Ag", "2c", 0, 0.5, 0.25], ["Zn", "2b", 0, 0, 0.5], ["Si", "2d", 0, 0.5, 0.75], ["O", "8g", 0.152, 0.2773, 0.6376]], "relaxed_in": "r²SCAN", "starting_structure": "a calculated one from the Alexandria database"}, "ground_state": {"method": "r²SCAN", "program": "dft", "energy_above_hull_meV_per_atom": 13, "magnetic_order": "none"}, "notes_on_the_results": {"notes": ["Every transition is moved up by 1.27 eV, which makes the least direct gap 2.53 eV, as in HSE06. The band gap in HSE06 is 2.10 eV, and without phonons nothing is absorbed between the two.", "The transition across r²SCAN's least direct gap, at Γ, is weak: its Kane energy 2|p|²/m is 0.30 eV, as a mean over polarisations (0.00 across c and 0.91 along c). The first transition at that point whose mean Kane energy is 1 eV or more lies 2.54 eV higher.", "Some polarisation reaches 1 per μm at 2.54 eV, and at 2.65 eV all of them do, a spread of 0.11 eV. By axis, it is first reached at 2.65 eV across c and 2.54 eV along c.", "Up to 10 eV, the mean ε₂, smoothed, has a peak of 3.7 at 8.9 eV.", "The mean index rises by 0.1135 from 656 to 486 nm, for an Abbe number of 8.7, which doesn't count, since the crystal absorbs at or near those wavelengths.", "Sunlight (AM1.5G) offers 12.6 mA/cm² above the band gap of 2.10 eV, of which a film 500 nm thick on a mirror, with no reflection at its front, absorbs 5.1 by direct transitions. With only the radiative loss of a perfect absorber with that gap, a film's efficiency would be 8.4%. With so indirect a gap a real film also absorbs with a phonon's help, as silicon does, and could be far more efficient. That is as uncertain as the absorption near the edge.", "The shift exceeds the gap that it corrects, so the strength of the absorption near the edge is uncertain."]}, "run_times": {"this_property": ["HSE06 single point with band energies (8 atoms, 6×6×6 k-mesh, bands at 1 k-point): 37 s on 16 vCPUs (AMD EPYC).", "r²SCAN single point with independent-particle optics, 2 runs (8 atoms, 300 k-points): 14 s (1 k-point for the optics, 11 empty bands) and 2.1 min (24 empty bands) on 4 vCPUs (AMD EPYC).", "Together these used 19 vCPU-minutes."]}}